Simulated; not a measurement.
{"formula": "Li2SrCl4", "space_group": "I-42d", "property": "relaxed structure and formation energy", "method": {"name": "r²SCAN", "program": "dft", "known_error": "On oxides and halides in our tests, it missed measured formation enthalpies by 0.07 eV per atom and volumes by 1% on average. Its competing phases and elements may have used any of our builds. Put on one zero, their energies agreed within 0.13 meV per atom in nine of ten, but about one magnetic run in fifty ended in another state."}, "notes": ["A learned potential took the relaxation's first steps, and DFT finished it. No distortion of lower symmetry was looked for, except any that an order of spins or orbitals brings, so the crystal may be unstable against one.", "The hull is built from a list of measured and predicted phases of these elements, in the same method. Most of those were relaxed by a learned potential and then loosely by DFT, which in a few left the potential's cell as it was.", "The formation energy is relative to bcc Li, fcc Sr (ferromagnetic in r²SCAN, unlike the real metal; the moments lower that metal by about 8 meV per Sr atom) and Cl₂ molecules.", "The gap of a halide in r²SCAN is typically 25 to 35% too narrow, by our tests."], "structure": {"cell": {"a": 9.153, "c": 7.781}, "sites": [["Li", "8d", 0.4399, 0.25, 0.125], ["Sr", "4a", 0, 0, 0], ["Cl", "16e", 0.03, 0.6941, 0.9122]], "relaxed_in": "r²SCAN", "before_relaxation": {"source": "a calculated one from the Alexandria database", "space_group": "I-42d", "cell": {"a": 9.327, "c": 7.774}, "sites": [["Li", "8d", 0.4294, 0.25, 0.125], ["Sr", "4a", 0, 0, 0], ["Cl", "16e", 0.0302, 0.6982, 0.9093]]}}, "values": {"formation_energy_eV_per_atom": -2.37, "energy_above_hull_meV_per_atom": 36, "cohesive_energy_eV_per_atom": 3.82, "band_gap_eV": 6.24, "gap_is_direct": true, "least_direct_gap_eV": 6.24, "density_g_per_cm3": 2.48, "volume_Å3_per_atom": 23.28, "magnetic_order": "none", "dimensions_of_bonding": 3, "is_polar": false, "nearest_neighbours_Å": {"Li–Cl": 2.38, "Sr–Cl": 2.89}, "neighbours": {"Li": "4 Cl (2 at 2.38 and 2 at 2.44 Å) [LiCl₄, with angles of 96, 104, 118 and 140°]", "Sr": "8 Cl (4 at 2.89 and 4 at 3.18 Å) [distorted SrCl₈ triangular dodecahedron]", "Cl": "2 Li at 2.38 and 2.44 Å (106° apart) and 2 Sr at 2.89 and 3.18 Å"}, "shortest_distances_of_other_pairs_Å": {"Li–Sr": 3.75, "Li–Li": 3.85}, "lowest_mixture_of_other_formulas": [{"formula": "LiCl", "space_group": "Fm-3m", "share_of_atoms": 0.571, "formation_energy_eV_per_atom": -2.071, "structure_is_from": "the Materials Project"}, {"formula": "SrCl2", "space_group": "Fm-3m", "share_of_atoms": 0.429, "formation_energy_eV_per_atom": -2.853, "structure_is_from": "the Materials Project"}], "energy_above_that_mixture_meV_per_atom": 36}, "notes_on_the_results": {"notes": ["Through its 4 Cl, Li shares edges with 2 Sr, and corners with 4 Li (Li–Cl–Li 106°) and 4 Sr. Through its 8 Cl, Sr shares edges with 4 Li and 4 Sr, and corners with 8 Li.", "Learned potentials relaxed some other structures of this formula and put them higher, and DFT didn't calculate them, so one may still be lower. The nearest is in space group Imma, and is estimated to lie about 40 meV per atom higher.", "The relaxed crystal is itself among the listed phases, one from Alexandria.", "No moments survive from a start with parallel spins.", "The band gap is direct, at Γ."]}, "run_times": {"relaxation_and_ground_state": ["The learned potential PET-MAD, first guess at the structure, which DFT may not use (14 atoms): 14 s on 4 vCPUs (AMD EPYC).", "r²SCAN single point (14 atoms, 3×3×3 k-mesh, spin-polarised): 9 s on 4 vCPUs (Intel Xeon 6975P-C).", "r²SCAN single point (14 atoms, 5×5×5 k-mesh): 6 s on 16 vCPUs (Intel Xeon).", "r²SCAN relaxation (14 atoms, 3×3×3 k-mesh, 4 steps): 6 s on 4 vCPUs (Intel Xeon 6975P-C).", "r²SCAN single point with band energies, 2 runs (14 atoms, 3×3×3 k-mesh): 7 s (bands at 3 k-points) and 15 s (bands at 36 k-points) on 4 vCPUs.", "Together these used 5.0 vCPU-minutes."]}}